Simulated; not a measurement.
{"formula": "Ba4NiRh2Zn", "space_group": "P-6m2", "property": "orbital make-up of the electronic states", "method": {"name": "r²SCAN+rVV10, with Löwdin's projections of the states", "program": "our DFT code", "known_error": "In our tests on 61 crystals, our DFT code and VASP agreed within 0.05 eV on a centre and 1 point on a share nine times in ten, but another choice of orbitals often changes a share by 10 to 60% of itself, and typically moves a centre by 0.1 eV, or by 0.3 for an early metal's d and 0.7 for a metal's p."}, "notes": ["Our DFT code projects the states on free atoms' orbitals, made orthogonal by Löwdin's method, and our own script averages over energy, so counts and shares are approximate.", "A shell's centre is the mean energy of the middle 80% of its filled states, over all its element's atoms, and its marks are the means around their 10% and 90% points. Its count includes its share of the bonds, so a formally empty shell has one too.", "In our tests against measurement (in arXiv:1505.05245 and arXiv:2007.11150), r²SCAN put the d states of Zn and Cd 1.6 to 3.2 eV too high.", "Energies are from the Fermi level, and states are counted down to −12 eV, or −17 for Ba 5p and Zn 3d. A shell may have gaps between its marks, so its centre is a mean and needn't be a level. Weight in a distant band can pull a mark far out, and the centre too.", "Densities of states are of both spins, and are converged to about 5%, except beside narrow peaks and in dips. Those at the Fermi level are averaged over about 0.1 eV, so beside a steep edge they take in its tail.", "The rest of the states lies in shells that aren't named, such as most elements' outer s, or in no orbital, as between the atoms. Most metals' empty p shells aren't projected on, so their neighbours' counts and shares take in part of that weight.", "The empty d shell of Ba is projected on for the shares, and not for the counts.", "The d shell of Ba is wide enough to take in part of the neighbours' states, so its weight at the Fermi level can be too high.", "These states are calculated without spin–orbit coupling, which would split Ba 5p."], "caution": "The crystal's structure or ground state is in some doubt; see the notes after the results.", "structure": {"cell": {"a": 4.343, "c": 16.906}, "sites": [["Ba", "2g", 0, 0, 0.3736], ["Ba", "2h", "1/3", "2/3", 0.1189], ["Ni", "1a", 0, 0, 0], ["Rh", "1e", "2/3", "1/3", 0], ["Rh", "1f", "2/3", "1/3", 0.5], ["Zn", "1d", "1/3", "2/3", 0.5]], "relaxed_in": "r²SCAN+rVV10", "starting_structure": "a calculated one from the Open Quantum Materials Database"}, "values": {"filled_shells": {"Ba 5p": {"electrons_per_atom": 6.0, "centre_eV": -13.95, "lower_mark_eV": -14.3, "upper_mark_eV": -13.6}, "Ni 3d": {"electrons_per_atom": 9.0, "centre_eV": -1.38, "lower_mark_eV": -2.6, "upper_mark_eV": -0.4}, "Rh 4d": {"electrons_per_atom": 8.9, "centre_eV": -1.99, "lower_mark_eV": -3.0, "upper_mark_eV": -0.8}, "Zn 3d": {"electrons_per_atom": 10.0, "centre_eV": -7.3, "lower_mark_eV": -7.4, "upper_mark_eV": -7.2}}, "states_at_the_fermi_level_per_eV_per_atom": 0.35, "mean_states_per_eV_per_atom_in_ranges_from_the_fermi_level": {"−1.5 to 0 eV": 1.16, "−0.3 to 0 eV": 0.69, "0 to 0.3 eV": 0.69, "0 to 1.5 eV": 0.93}, "shares_at_the_fermi_level_percent": {"Ba 5d": 50, "Rh 4d": 14, "Ni 3d": 8, "the rest": 27}, "states_at_the_fermi_level_per_eV_per_atom_of_its_element": {"Ba 5d": 0.36, "Ni 3d": 0.23, "Rh 4d": 0.2, "Zn 3d": 0.003}}, "ground_state": {"method": "r²SCAN+rVV10", "program": "our DFT code", "energy_above_hull_meV_per_atom": 12, "magnetic_order": "antiferromagnetic"}, "notes_on_the_results": {"notes": ["Within 1.5 eV of the Fermi level the density of states, per eV and atom and averaged over about 0.1 eV, is highest (1.67) at −1.10 eV. It stays above half of that from −2.83 to −0.23 eV, which reaches beyond those 1.5 eV. Within 1.5 eV of the Fermi level it is lowest (0.35) at the Fermi level.", "The remaining notes are on the crystal's structure and ground state.", "DFT often gives a metal weak moments that the real one lacks, so this one's may not be real."]}, "run_times": {"this_property": ["Our DFT code, r²SCAN+rVV10 single point with density of states, 4 runs (16 atoms, 300 k-points, 972-point k-mesh for the density of states, spin-polarised): 3.5 to 4.5 min each on 16 vCPUs (AMD EPYC), summing to 16 min.", "Of these, the runs added for the analysis of the shells (methods run: r²SCAN+rVV10) used 2.1 vCPU-hours.", "Of these, the runs added for the analysis of the Fermi level (methods run: r²SCAN+rVV10) used 2.1 vCPU-hours.", "A calculation may also rest on runs that weren't added for it."]}}